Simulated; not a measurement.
{"formula": "Ca2Mg5Si8O22(OH)2", "space_group": "C2/m", "property": "relaxed structure and ground state", "method": {"name": "r²SCAN0", "program": "dft", "in_general": "The crystal is relaxed with density functional theory in a plane-wave PAW code, using r²SCAN0, a hybrid of r²SCAN with a quarter of exact exchange, with spin. DFT starts from a learned potential's guess (PET-MAD or PET-OMat) where that lies near the starting structure, and from the starting structure too where the guess goes far. A few collinear magnetic orders are tried wherever a moment survives, and the relaxation keeps the starting symmetry unless such an order lowers it. All this is at 0 K, for perfectly ordered crystals, without zero-point energy, spin–orbit coupling, a Hubbard U or long-range dispersion forces. Here r²SCAN relaxes each crystal first and searches its magnetic orders. r²SCAN0 then relaxes it again on a coarser k-mesh, and its energy is corrected to the usual mesh by the change that r²SCAN shows between the two. In HSE06, where we tested it, that leaves an error of about 2 meV per atom in an insulator, and up to 20 in a metal. Where both functionals give a crystal no moments and a gap of over 0.15 eV, and r²SCAN shows that the coarser mesh displaces its structure, that is corrected in the same way."}, "structure": {"cell": {"a": 9.801, "b": 17.943, "c": 5.253, "beta": 104.7}, "sites": [["Ca", "4g", 0, 0.2776, 0], ["Mg", "2c", 0, 0, 0.5], ["Mg", "4g", 0, 0.0877, 0], ["Mg", "4h", 0, 0.1762, 0.5], ["H", "4i", 0.2108, 0, 0.2659], ["Si", "8j", 0.2121, 0.3285, 0.6959], ["Si", "8j", 0.2203, 0.4157, 0.2036], ["O", "4i", 0.1103, 0, 0.2158], ["O", "4i", 0.3361, 0, 0.7916], ["O", "8j", 0.1115, 0.086, 0.7177], ["O", "8j", 0.1185, 0.1713, 0.2242], ["O", "8j", 0.1349, 0.2517, 0.7073], ["O", "8j", 0.1545, 0.3655, 0.4009], ["O", "8j", 0.1571, 0.3811, 0.9114]], "relaxed_in": "r²SCAN0", "starting_structure": "a measured one from the Crystallography Open Database", "before_relaxation": {"space_group": "C2/m", "cell": {"a": 9.836, "b": 18.045, "c": 5.275, "beta": 104.75}, "sites": [["Ca", "4g", 0, 0.278, 0], ["Mg", "2c", 0, 0, 0.5], ["Mg", "4g", 0, 0.0878, 0], ["Mg", "4h", 0, 0.1765, 0.5], ["H", "4i", 0.196, 0, 0.264], ["Si", "8j", 0.2116, 0.3289, 0.6953], ["Si", "8j", 0.2194, 0.4161, 0.2028], ["O", "4i", 0.1085, 0, 0.2155], ["O", "4i", 0.3377, 0, 0.7928], ["O", "8j", 0.1119, 0.0857, 0.718], ["O", "8j", 0.1187, 0.1709, 0.2244], ["O", "8j", 0.1351, 0.2519, 0.7069], ["O", "8j", 0.1534, 0.3656, 0.3995], ["O", "8j", 0.156, 0.3812, 0.9109]]}}, "values": {"volume_Å3_per_atom": 10.9, "density_g_per_cm3": 3.02, "formation_energy_eV_per_atom": -3.055, "band_gap_eV": 8.15, "least_direct_gap_eV": 8.15, "magnetic_order": "none"}, "measured": ["Measured at an unlisted temperature: a = 9.836 Å, b = 18.045 Å, c = 5.275 Å and β = 104.75° (Merli et al., American Mineralogist 85, 532, 2000; COD 9002334). The relaxed volume is 1.3% smaller. In the measured cell, the relaxed fractional coordinates put every atom but H within 0.02 Å of its measured place, and every H within 0.15 Å. A measured place of H is often rough, above all where it was found with X-rays, which hardly see H and put it too near the atom that it is bonded to."], "notes_on_the_results": {"notes": ["Relaxed Ca₂Mg₅Si₈O₂₂(OH)₂: space group C2/m, 41 atoms in the primitive cell, 10.90 Å³ per atom, 3.02 g/cm³", "Neighbours: Ca has 8 O at 2.32 to 2.76 Å. Mg1, Mg2 and Mg3 have 6 O at 2.01 to 2.12 Å [MgO₆ octahedron, angles 80 to 97°]. H has 1 O at 0.95 Å, and faces 1 O at 2.72 Å (O–H···O 117°, beyond van der Waals contact). Si1 and Si2 have 4 O at 1.58 to 1.67 Å [SiO₄ tetrahedron, angles 103 to 118°]. O1 has 1 H at 0.95 Å and 3 Mg (1 at 2.05 and 2 at 2.08 Å). O2 has 2 Si at 1.61 Å (139° apart). O3 has 1 Si at 1.59 Å and 3 Mg (1 at 2.05, 1 at 2.06 and 1 at 2.12 Å). O4 has 1 Si at 1.61 Å, 2 Mg at 2.07 and 2.08 Å and 1 Ca at 2.38 Å. O5 has 1 Si at 1.58 Å, 1 Mg at 2.01 Å and 1 Ca at 2.32 Å. O6 and O7 have 2 Si at 1.63 to 1.67 Å (137 to 138° apart) and 1 Ca at 2.53 to 2.76 Å. The shortest Si–Si distance is 3.02 Å, Mg–Mg 3.06 Å, Ca–Si 3.06 Å, Mg–Si 3.17 Å and Ca–Mg 3.20 Å.", "Formation energy: −3.055 eV per atom, from fcc Ca (space group Fm-3m), hcp Mg (space group P6_3/mmc), H₂ molecules, Si (space group Fd-3m) and O₂ molecules.", "Magnetism: no moments.", "r²SCAN had relaxed the crystal to 11.06 Å³ per atom.", "Band gap (r²SCAN0): 8.15 eV, direct, at Γ. The valence bands are as high at the zone-boundary point k = (0, 1, 0), to within 0.01 eV. On this structure r²SCAN's gap is 5.90 eV, and direct. Here k is in the reciprocal axes of the conventional cell."]}, "run_times": {"this_calculation": ["The learned potential PET-MAD, first guess at the structure, which DFT may not use (41 atoms): 13 s on 4 vCPUs (AMD EPYC).", "r²SCAN single point, 3 runs (41 atoms): from 13 s (24 k-points, spin-polarised) to 24 s (105 k-points) on 16 vCPUs (Intel Xeon), summing to 55 s.", "r²SCAN single point (41 atoms, 9 k-points): 23 s on 4 vCPUs (Intel Xeon).", "r²SCAN relaxation (41 atoms, 24 k-points, 5 steps): 13 s on 16 vCPUs (Intel Xeon).", "r²SCAN0 relaxation (41 atoms, 9 k-points, 6 steps): 41 s on 16 vCPUs (AMD EPYC).", "r²SCAN single point with band energies, 2 runs (41 atoms, 24 k-points): 7 s (bands at 14 k-points) and 19 s (bands at 81 k-points) on 16 vCPUs (AMD EPYC).", "r²SCAN0 single point (41 atoms, 16 k-points): 44 s on 16 vCPUs (Intel Xeon).", "Together these used 50 vCPU-minutes."]}}